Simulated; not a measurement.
{"material": "amorphous SiO₂/largely crystalline HfO₂ with an oxide layer of 50% Cs and 50% Tl", "family": "dipole layers between amorphous silica and largely crystalline hafnia", "design": {"dopant": "Tl", "codopant": "Cs", "share": 50}, "added_cations_1e14_per_cm2": {"Cs": 3.63, "Tl": 3.63}, "method": "Learned potentials made this structure. NEP89 quenched the two films, and PET-MAD relaxed them, and then, with every mass set to 25 u, melted the middle of the stack at 5000 K, held it at 3200 K for 4.5 ps, cooled it to 1400 K in 9 ps and then to 100 K, and relaxed it. r²SCAN at 500 eV (PAW, Γ point, dipole correction) then relaxed it for up to 12 steps, towards 0.12 eV/Å. Atoms tagged 0 stayed where the potentials put them, and those tagged 2 moved as one body. The undoped stacks' and crystalline oxides' values were calculated beforehand in the DFT code, with the same PAW files. A threshold shift is the vacuum step of a blank, which is the same stack with a layer of HfO₂, less this stack's.", "check_against_measurements": "This method missed its check: for six elements, differences between mean shifts were 0.32 V off, where 0.25 was allowed and predicting no change gives 0.44. That supports a large change's direction, and not its size. The other quantities are unchecked. No measured shift was compared for Cs. No measured shift was compared for Tl.", "limits": "There is no silicon channel, gate metal or fixed charge, and the layer was put at the interface by hand. The potentials have no explicit long-range electrostatics. PET-MAD's energies favour large dipoles more than r²SCAN's do, so it probably exaggerates differences between layers. The slab's free faces can set its gap. The melt's height is fixed by an assumed volume for each oxide, which the added thickness mostly repeats.", "note": "This is one small glass. Its step scatters from glass to glass by 0.6 to 1.2 V, depending on the layer, so only the mean of many is a prediction. A state's shares are as the DFT code divides it among the atoms, and another division would give other shares.", "zero_of_the_shifts": "The blank only adds HfO₂ to HfO₂, which should shift nothing, yet its vacuum step lies 0.26 ± 0.05 V from that of the stack with no layer, for an unknown cause. So the zero of these shifts is unsure by about that much, and those from the blank were mostly more negative than the measured ones.", "threshold_shift_of_all_cells_V": {"mean": -1.722, "standard_error": 0.103, "cells": 122, "mean_from_the_stack_with_no_layer": -1.457}, "r2SCAN": {"vacuum_step_hafnia_less_silica_eV": -0.626, "slab_gap_eV": 3.889, "highest_filled_state_shares": {"O": 0.64, "Si": 0.0, "Hf": 0.04, "Cs": 0.01, "Tl": 0.31}, "lowest_empty_state_shares": {"O": 0.39, "Si": 0.01, "Hf": 0.16, "Cs": 0.06, "Tl": 0.38}, "threshold_shift_V": -1.199, "largest_force_left_eV_per_angstrom": 0.369, "dopants": {"Cs": {"effective_coordination_number": 5.57, "oxygen_bond_angstrom": 3.028, "share_of_its_oxygens_on_Si": 0.7, "share_of_its_oxygens_on_Hf": 0.4}, "Tl": {"effective_coordination_number": 3.48, "oxygen_bond_angstrom": 2.588, "share_of_its_oxygens_on_Si": 0.46, "share_of_its_oxygens_on_Hf": 0.92}}, "Si_O_Si_bridges": 42, "oxygens_on_one_Si": 13, "O_O_bonds": 0}, "structure_from_the_learned_potentials": {"cell_angstrom": [10.5, 10.5, 30.0], "elements": "O Si O O O O O O Si Si O O O Si O O O Si O O Si O O O Si Si O Si Si Si Si O O O O O O Si Si O Si O Si O O O O O Si Si O O O Si O O O Si O O Si O Si O O Si Si O O O O O Hf O O O Hf O O O O O O O O O Hf O Hf O O O O O O O Hf O O O O O Hf O Hf O O O Hf O Hf Hf Hf O O O Hf O Hf Hf O O O Hf Hf O Hf O Hf O O Hf O O O Hf O Hf Hf Hf O Hf O O O O Cs Tl Tl Tl Tl O O Cs Cs Cs", "tags": "110000110001111101010001101100011000100010010101110001001001010101101000212111222211222212122122111221111212222212121111211221222122111112122111111111111111", "positions_angstrom": [[8.771, 3.158, 12.082], [0.724, 1.223, 9.404], [7.84, 9.416, 5.805], [8.157, 5.403, 7.595], [1.144, 0.239, 6.052], [3.814, 4.537, 5.793], [6.977, 8.74, 10.343], [6.914, 0.897, 9.777], [5.002, 1.686, 6.328], [2.759, 5.348, 6.755], [5.724, 2.92, 5.582], [5.205, 1.455, 12.411], [4.796, 10.112, 10.428], [4.784, 10.394, 12.052], [5.52, 4.241, 12.356], [6.482, 6.741, 12.163], [7.448, 3.324, 9.103], [9.974, 3.594, 11.168], [1.737, 1.59, 8.174], [2.308, 9.576, 17.235], [8.158, 5.497, 5.967], [0.932, 2.723, 5.854], [3.029, 6.828, 6.174], [9.443, 4.737, 10.038], [9.745, 9.02, 11.889], [9.995, 9.21, 8.858], [9.865, 8.536, 10.319], [1.829, 3.288, 13.036], [6.322, 9.556, 6.371], [4.019, 7.942, 6.789], [8.679, 4.283, 8.645], [5.16, 5.695, 10.174], [1.242, 1.784, 13.274], [1.177, 5.092, 6.654], [6.14, 9.698, 7.989], [0.122, 8.522, 5.809], [10.489, 4.744, 16.281], [4.744, 5.787, 8.651], [5.435, 4.437, 6.036], [9.903, 0.354, 8.907], [5.149, 5.793, 11.84], [5.652, 0.36, 5.711], [0.051, 3.935, 6.432], [3.872, 6.405, 12.476], [9.838, 3.474, 7.827], [5.079, 2.818, 10.217], [8.956, 8.503, 7.845], [3.362, 10.079, 12.712], [2.852, 2.501, 19.408], [6.233, 2.275, 9.222], [4.578, 7.365, 8.226], [5.369, 8.294, 5.958], [9.338, 4.465, 5.478], [6.907, 8.277, 11.909], [8.583, 6.984, 5.567], [2.973, 9.179, 6.699], [0.221, 2.492, 10.236], [1.333, 9.26, 6.656], [5.412, 1.902, 7.873], [2.192, 3.887, 14.481], [9.041, 8.372, 6.223], [5.934, 9.369, 12.666], [1.845, 1.586, 6.554], [8.413, 8.349, 12.536], [5.596, 4.886, 7.598], [4.738, 2.916, 11.798], [6.195, 9.953, 9.578], [3.397, 1.702, 6.145], [1.623, 0.322, 10.416], [3.217, 5.222, 8.338], [0.969, 8.95, 8.212], [6.674, 5.241, 5.338], [6.468, 7.759, 24.236], [9.209, 1.092, 18.908], [10.424, 6.02, 24.61], [1.347, 2.382, 20.222], [1.444, 0.075, 12.322], [6.526, 2.49, 20.936], [2.366, 9.517, 24.657], [5.171, 9.508, 24.606], [2.684, 4.261, 22.833], [10.465, 4.272, 22.646], [4.151, 7.818, 18.866], [6.659, 7.263, 18.767], [2.366, 6.011, 24.651], [7.94, 0.762, 22.845], [6.466, 0.76, 24.233], [7.612, 9.513, 24.662], [0.045, 4.152, 20.517], [10.471, 0.764, 22.649], [9.785, 0.125, 12.006], [10.416, 2.524, 24.6], [2.69, 0.762, 22.842], [9.323, 7.48, 18.924], [5.221, 7.754, 22.648], [7.943, 7.766, 22.852], [2.817, 9.371, 19.077], [3.845, 3.924, 19.088], [9.136, 4.184, 19.1], [5.214, 4.258, 22.64], [2.36, 2.516, 24.652], [2.174, 2.658, 17.794], [5.301, 0.759, 20.453], [9.312, 9.543, 21.042], [1.738, 4.18, 16.436], [10.473, 7.778, 22.657], [1.09, 9.851, 19.984], [7.937, 4.268, 22.84], [3.804, 6.011, 23.123], [7.607, 2.513, 24.651], [9.055, 6.016, 23.136], [1.217, 4.265, 24.229], [2.99, 6.038, 19.03], [5.22, 0.755, 22.645], [4.019, 9.51, 20.957], [5.169, 6.004, 24.602], [5.532, 7.798, 20.402], [3.915, 2.536, 20.983], [10.451, 7.94, 20.437], [7.969, 5.946, 19.427], [5.165, 2.512, 24.598], [0.641, 8.675, 12.658], [1.387, 5.01, 19.486], [1.222, 7.766, 24.24], [1.217, 0.765, 24.234], [4.076, 5.963, 20.855], [3.806, 9.512, 23.128], [7.612, 6.009, 24.66], [9.05, 2.517, 23.126], [6.66, 5.968, 20.942], [10.422, 9.524, 24.62], [3.801, 2.512, 23.122], [6.649, 4.256, 18.933], [6.314, 1.376, 18.667], [6.442, 9.6, 20.245], [7.833, 2.54, 19.404], [2.766, 5.766, 17.044], [6.462, 4.261, 24.228], [10.337, 0.766, 20.501], [9.059, 9.517, 23.14], [2.691, 7.764, 22.844], [5.356, 4.23, 20.562], [9.256, 2.513, 21.051], [9.519, 6.017, 21.001], [0.713, 4.162, 12.154], [3.565, 0.962, 19.17], [0.207, 7.645, 16.314], [0.793, 0.816, 16.712], [8.259, 1.351, 13.429], [7.621, 9.473, 18.01], [5.143, 2.737, 17.038], [1.727, 7.558, 19.542], [3.152, 3.117, 12.065], [1.737, 6.595, 10.626], [4.116, 7.842, 15.146], [8.358, 5.08, 14.181]]}, "structure_after_r2SCAN": {"cell_angstrom": [10.5, 10.5, 30.0], "elements": "O Si O O O O O O Si Si O O O Si O O O Si O O Si O O O Si Si O Si Si Si Si O O O O O O Si Si O Si O Si O O O O O Si Si O O O Si O O O Si O O Si O Si O O Si Si O O O O O Hf O O O Hf O O O O O O O O O Hf O Hf O O O O O O O Hf O O O O O Hf O Hf O O O Hf O Hf Hf Hf O O O Hf O Hf Hf O O O Hf Hf O Hf O Hf O O Hf O O O Hf O Hf Hf Hf O Hf O O O O Cs Tl Tl Tl Tl O O Cs Cs Cs", "tags": "110000110001111101010001101100011000100010010101110001001001010101101000212111222211222212122122111221111212222212121111211221222122111112122111111111111111", "positions_angstrom": [[8.747, 3.286, 12.091], [0.705, 1.25, 9.408], [7.84, 9.416, 5.805], [8.157, 5.403, 7.595], [1.144, 0.239, 6.052], [3.814, 4.537, 5.793], [6.963, 8.747, 10.328], [6.915, 0.901, 9.777], [5.002, 1.686, 6.328], [2.759, 5.348, 6.755], [5.724, 2.92, 5.582], [5.191, 1.502, 12.366], [4.775, 10.138, 10.392], [4.771, 10.439, 12.012], [5.486, 4.276, 12.309], [6.475, 6.781, 12.154], [7.448, 3.324, 9.103], [9.95, 3.661, 11.144], [1.737, 1.59, 8.174], [2.016, 9.975, 16.313], [8.158, 5.497, 5.967], [0.932, 2.723, 5.854], [3.029, 6.828, 6.174], [9.427, 4.789, 10.006], [9.73, 9.09, 11.874], [9.995, 9.21, 8.858], [9.831, 8.563, 10.321], [1.822, 3.395, 12.92], [6.322, 9.556, 6.371], [4.019, 7.942, 6.789], [8.679, 4.283, 8.645], [5.213, 5.707, 10.151], [1.248, 1.889, 13.204], [1.177, 5.092, 6.654], [6.14, 9.698, 7.989], [0.122, 8.522, 5.809], [10.077, 4.978, 15.385], [4.744, 5.787, 8.651], [5.435, 4.437, 6.036], [9.903, 0.354, 8.907], [5.144, 5.838, 11.803], [5.652, 0.36, 5.711], [0.051, 3.935, 6.432], [3.856, 6.447, 12.405], [9.838, 3.474, 7.827], [5.075, 2.844, 10.169], [8.956, 8.503, 7.845], [3.35, 10.152, 12.678], [2.249, 2.852, 18.593], [6.24, 2.275, 9.212], [4.578, 7.365, 8.226], [5.369, 8.294, 5.958], [9.338, 4.465, 5.478], [6.899, 8.317, 11.902], [8.583, 6.984, 5.567], [2.973, 9.179, 6.699], [0.13, 2.501, 10.215], [1.333, 9.26, 6.656], [5.412, 1.902, 7.873], [2.21, 4.067, 14.31], [9.041, 8.372, 6.223], [5.924, 9.422, 12.628], [1.845, 1.586, 6.554], [8.397, 8.427, 12.54], [5.596, 4.886, 7.598], [4.714, 2.951, 11.736], [6.187, 9.963, 9.573], [3.397, 1.702, 6.145], [1.619, 0.367, 10.424], [3.217, 5.222, 8.338], [0.969, 8.95, 8.212], [6.674, 5.241, 5.338], [5.864, 8.171, 23.294], [8.583, 1.542, 17.964], [9.821, 6.432, 23.667], [0.754, 2.811, 19.422], [1.436, 0.138, 12.327], [5.914, 2.906, 20.009], [1.762, 9.929, 23.714], [4.567, 9.92, 23.664], [2.081, 4.673, 21.89], [9.862, 4.684, 21.704], [3.506, 8.191, 18.014], [6.014, 7.655, 17.789], [1.763, 6.423, 23.708], [7.337, 1.174, 21.903], [5.863, 1.172, 23.29], [7.009, 9.925, 23.72], [-0.598, 4.574, 19.516], [9.868, 1.175, 21.707], [9.776, 0.19, 11.997], [9.813, 2.936, 23.658], [2.087, 1.174, 21.899], [8.683, 7.873, 17.962], [4.618, 8.165, 21.706], [7.34, 8.178, 21.91], [2.202, 9.778, 18.214], [3.122, 4.318, 18.177], [8.494, 4.595, 18.105], [4.61, 4.67, 21.698], [1.757, 2.928, 23.709], [1.526, 2.802, 17.026], [4.751, 1.112, 19.566], [8.71, 9.993, 20.107], [1.261, 4.61, 16.034], [9.87, 8.19, 21.714], [0.304, 10.296, 18.678], [7.334, 4.68, 21.897], [3.201, 6.422, 22.181], [7.004, 2.925, 23.709], [8.452, 6.428, 22.194], [0.613, 4.677, 23.287], [2.319, 6.474, 18.243], [4.616, 1.167, 21.703], [3.42, 9.91, 20.034], [4.566, 6.416, 23.659], [4.93, 8.19, 19.487], [3.32, 2.928, 20.056], [9.76, 8.366, 19.493], [7.305, 6.345, 18.469], [4.562, 2.923, 23.656], [0.63, 8.728, 12.617], [0.664, 5.302, 18.207], [0.619, 8.178, 23.297], [0.614, 1.177, 23.292], [3.464, 6.333, 19.973], [3.203, 9.924, 22.186], [7.009, 6.421, 23.718], [8.447, 2.929, 22.184], [6.05, 6.384, 20.004], [9.819, 9.936, 23.678], [3.198, 2.924, 22.18], [5.991, 4.655, 17.992], [5.725, 1.683, 17.794], [5.878, 9.948, 19.388], [7.173, 2.961, 18.453], [2.21, 6.352, 16.288], [5.859, 4.672, 23.286], [9.722, 1.198, 19.539], [8.456, 9.928, 22.198], [2.088, 8.176, 21.902], [4.719, 4.608, 19.601], [8.636, 2.964, 20.079], [8.924, 6.414, 20.027], [0.738, 4.235, 12.01], [2.997, 1.314, 18.328], [-0.25, 7.898, 15.401], [0.204, 1.05, 15.895], [8.161, 1.438, 13.33], [7.094, 9.93, 17.074], [4.0, 1.99, 15.92], [1.114, 7.958, 18.894], [3.134, 3.162, 11.945], [1.745, 6.686, 10.616], [4.082, 8.042, 14.976], [7.614, 4.905, 14.398]]}, "run_times": ["melt and quench of 2 cells with the learned potential PET-MAD, 64 runs (156 atoms): 1,880 to 4,487 s each on 4 vCPUs (AMD EPYC, Intel Xeon).", "r²SCAN relaxation, 124 runs (156 atoms): 123 to 1,184 s each on 16 vCPUs (AMD EPYC, Intel Xeon).", "HSE06 single point, 4 runs (156 atoms): 455 to 1,571 s each on 16 vCPUs (AMD EPYC, Intel Xeon)."]}